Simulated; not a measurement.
{"formula": "Rb3Ho2ErTe6", "space_group": "C2/m", "property": "refractive index and optical absorption", "method": {"name": "r²SCAN+rVV10 by independent particles, moved to HSE06's gap, without excitons, local fields, phonons or spin–orbit coupling", "program": "our DFT code", "known_error": "We have no test with 4f electrons held in the core, and in our tests on 54 other crystals with direct gaps over 1.2 eV, it missed the refractive index measured below the gap by 3% on average."}, "notes": ["If p, d or f levels of Te form a band edge, spin–orbit coupling mixes them, which can brighten a weak or forbidden transition, though not one that parity forbids. The 4f electrons of Ho and Er are held in the core, so every transition from or to them is missing, and the real crystal can absorb light below these onsets.", "Spin–orbit coupling, which is left out, may lower the onsets.", "The onsets share the error of HSE06's gap. In our tests on six semiconductors with 4f electrons in the core, HSE06's gap was narrower than the measured one, mostly an edge of absorption, by 0.35 eV on average and by up to 0.6.", "Coordinates of k are in the reciprocal axes of the conventional cell.", "The remaining notes are on the crystal's structure and ground state.", "Ho and Er are calculated as trivalent, with their 4f electrons held in the core, so those moments and levels are left out. Their PAW files are pslibrary's, regenerated with an added f projector that was set by agreement with VASP.", "The ground state leaves out spin–orbit coupling, which may narrow its gap.", "The gap in r²SCAN+rVV10 is typically 20 to 30% too narrow, by our tests."], "structure": {"cell": {"a": 7.715, "b": 13.362, "c": 8.813, "beta": 106.97}, "sites": [["Rb", "2a", 0, 0, 0], ["Rb", "4g", 0, 0.333, 0], ["Ho", "4h", 0, 0.1666, 0.5], ["Er", "2d", 0, 0.5, 0.5], ["Te", "4i", 0.2345, 0, 0.7005], ["Te", "8j", 0.233, 0.3338, 0.7004]], "relaxed_in": "r²SCAN+rVV10", "starting_structure": "a calculated one from the Alexandria database"}, "values": {"refractive_index_at_long_wavelengths": 2.46, "electronic_permittivity": 6.08, "refractive_index_at_589_nm": 2.73, "refractive_index_at_589_nm_by_polarisation": {"perpendicular to the ab plane": 2.56, "along a": 2.82, "along b": 2.82}, "birefringence_at_long_wavelengths": 0.146, "birefringence_at_589_nm": 0.257, "abbe_number": null, "onset_of_direct_absorption_at_1_per_μm_eV": 2.96, "onset_above_band_gap_eV": 1.0, "onset_of_direct_absorption_at_10_per_μm_eV": 3.02, "direct_absorption_at_589_nm_per_μm": 0, "efficiency_of_an_ideal_solar_cell_0.5_μm_thick_by_direct_absorption_percent": 3.1}, "ground_state": {"method": "r²SCAN+rVV10", "program": "our DFT code", "energy_above_hull_meV_per_atom": 0, "magnetic_order_without_4f_moments": "none"}, "notes_on_the_results": {"notes": ["Every transition is moved up by 0.41 eV, which makes the least direct gap 2.66 eV, as in HSE06. The band gap in HSE06 is 1.96 eV, and without phonons nothing is absorbed between the two.", "The transition across r²SCAN+rVV10's least direct gap, at a point near k = (0, 0.85, 0), is forbidden or nearly so: its Kane energy 2|p|²/m is under 0.01 eV. The first transition at that point whose mean Kane energy is 1 eV or more lies 0.51 eV higher.", "Direct absorption that is under 1 per μm, but can still matter in a thick piece, begins at the least direct gap of 2.66 eV.", "The polarisations' onsets lie close together: their spread, from where one reaches 1 per μm to where all do, is 0.02 eV.", "Up to 10 eV, the mean ε₂, smoothed by 0.1 eV, has peaks of 11 at 3.3 eV, 8.8 at 5.5 eV, 8.9 at 6.5 eV and 4.2 at 8.2 eV.", "The mean index rises by 0.3072 from 656 to 486 nm, for an Abbe number of 5.7, which doesn't count, since the crystal absorbs at or near those wavelengths.", "Sunlight (AM1.5G) offers 15.5 mA/cm² above the band gap of 1.96 eV, of which a film 500 nm thick on a mirror, with no reflection at its front, absorbs 2.1 by direct transitions. With only the radiative loss of a perfect absorber with that gap, a film's efficiency would be 3.1%. With so indirect a gap a real film also absorbs with a phonon's help, as silicon does, and could be far more efficient."]}, "run_times": {"this_property": ["Our DFT code, HSE06 single point with band energies (12 atoms, 3×3×3 k-mesh, bands at 7 k-points): 6.1 min on 16 vCPUs (Intel Xeon).", "Our DFT code, r²SCAN+rVV10 single point with independent-particle optics (12 atoms, 45 k-points, 167 bands, k·p interpolation between the k-points): 3.4 min on 4 vCPUs (Intel Xeon).", "Our DFT code, r²SCAN+rVV10 single point with independent-particle optics (12 atoms, 45 k-points, 1 k-point for the optics, 40 empty bands): 64 s on 4 vCPUs (Intel Xeon).", "Together these used 1.9 vCPU-hours."]}}